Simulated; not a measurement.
{"formula": "YOF", "space_group": "R-3m", "property": "shifts of the vibrations at Γ with pressure", "method": {"name": "harmonic modes at Γ, from force constants by perturbation theory in r²SCAN, in cells with 2% less and more volume, with the shape and atoms relaxed", "program": "The DFT code, with our own scripts for the modes and their slopes", "known_error": "In our tests on 14 insulators without moments, half of 62 measured slopes, all under 10 cm⁻¹ per GPa, were met within 0.4, and nine in ten within 1.1."}, "notes": ["A Grüneisen parameter is −d ln ν/d ln V, and a slope is that times the frequency over the bulk modulus, both at zero pressure and 0 K.", "In our tests, two codes' Grüneisen parameters differed by up to 0.15 for lines above 170 cm⁻¹, and mostly by up to 0.4 for those from 90 to 150, and none under 90 was compared. For a line near 90 cm⁻¹ that pressure softens fast, they were −5.9 and −4.4.", "Polar modes are taken at their transverse frequencies.", "The remaining notes are on the crystal's structure and ground state.", "The gap in r²SCAN is typically 20 to 30% too narrow, by our tests."], "structure": {"cell": {"a": 3.797, "c": 18.904}, "sites": [["Y", "6c", 0, 0, 0.2415], ["O", "6c", 0, 0, 0.1213], ["F", "6c", 0, 0, 0.3695]], "relaxed_in": "r²SCAN", "starting_structure": "a measured one from the Crystallography Open Database"}, "values": {"highest_mode_slope_cm-1_per_GPa": 2.8, "highest_mode_gruneisen_parameter": 0.83, "least_gruneisen_parameter_of_modes_from_50_cm-1": 0.83, "modes": [{"frequency_cm-1": 137, "symmetry": "Eg", "allowed_in": "Raman", "gruneisen_parameter": 1.0, "slope_cm-1_per_GPa": 1.0, "kinetic_energy_and_motion": "Y 95%"}, {"frequency_cm-1": 231, "symmetry": "Eu", "allowed_in": "infrared", "gruneisen_parameter": 2.58, "slope_cm-1_per_GPa": 4.1, "kinetic_energy_and_motion": "F 76%, Y 22%; stretches Y–F"}, {"frequency_cm-1": 237, "symmetry": "A1g", "allowed_in": "Raman", "gruneisen_parameter": 2.83, "slope_cm-1_per_GPa": 4.6, "kinetic_energy_and_motion": "Y 78%, F 18%"}, {"frequency_cm-1": 247, "symmetry": "A2u", "allowed_in": "infrared", "gruneisen_parameter": 3.6, "slope_cm-1_per_GPa": 6.1, "kinetic_energy_and_motion": "F 68%, Y 25%; stretches Y–F"}, {"frequency_cm-1": 309, "symmetry": "Eg", "allowed_in": "Raman", "gruneisen_parameter": 2.06, "slope_cm-1_per_GPa": 4.3, "kinetic_energy_and_motion": "F 90%; stretches Y–F"}, {"frequency_cm-1": 360, "symmetry": "A1g", "allowed_in": "Raman", "gruneisen_parameter": 1.36, "slope_cm-1_per_GPa": 3.4, "kinetic_energy_and_motion": "F 80%, Y 19%; stretches Y–F"}, {"frequency_cm-1": 413, "symmetry": "Eu", "allowed_in": "infrared", "gruneisen_parameter": 1.69, "slope_cm-1_per_GPa": 4.8, "kinetic_energy_and_motion": "O 85%; stretches Y–O"}, {"frequency_cm-1": 462, "symmetry": "Eg", "allowed_in": "Raman", "gruneisen_parameter": 1.44, "slope_cm-1_per_GPa": 4.5, "kinetic_energy_and_motion": "O 90%; stretches Y–O"}, {"frequency_cm-1": 475, "symmetry": "A1g", "allowed_in": "Raman", "gruneisen_parameter": 0.89, "slope_cm-1_per_GPa": 2.9, "kinetic_energy_and_motion": "O 95%; stretches Y–O"}, {"frequency_cm-1": 484, "symmetry": "A2u", "allowed_in": "infrared", "gruneisen_parameter": 0.83, "slope_cm-1_per_GPa": 2.8, "kinetic_energy_and_motion": "O 80%, F 17%; stretches Y–O"}], "bulk_modulus_GPa": 146, "percent_change_of_axes_for_1_percent_of_volume": {"a": 0.31, "c": 0.39}}, "ground_state": {"method": "r²SCAN", "program": "dft", "energy_above_hull_meV_per_atom": 0, "magnetic_order": "none"}, "notes_on_the_results": {"notes": ["A separate calculation of its harmonic spectrum, by frozen waves, found no imaginary mode at its own wavevectors."]}, "run_times": {"this_property": ["r²SCAN relaxation in a fixed cell, 5 runs (6 atoms, 500 k-points): from 11 s (1 step) to 37 s (5 steps) on 4 vCPUs, summing to 99 s.", "r²SCAN DFPT Γ-point phonons with their ground state, 3 runs (6 atoms, 108 k-points): 19 s each on 4 vCPUs (AMD EPYC), summing to 57 s.", "Together these used 10 vCPU-minutes."]}}